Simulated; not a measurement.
{"material": "amorphous SiO₂/largely crystalline HfO₂ with an oxide layer of 50% In and 50% Sr", "family": "dipole layers between amorphous silica and largely crystalline hafnia", "design": {"dopant": "Sr", "codopant": "In", "share": 50}, "added_cations_1e14_per_cm2": {"In": 3.63, "Sr": 3.63}, "method": "Learned potentials made this structure. NEP89 quenched the two films, and PET-MAD relaxed them, and then, with every mass set to 25 u, melted the middle of the stack at 5000 K, held it at 3200 K for 4.5 ps, cooled it to 1400 K in 9 ps and then to 100 K, and relaxed it. r²SCAN at 500 eV (PAW, Γ point, dipole correction) then relaxed it for up to 12 steps, towards 0.12 eV/Å. Atoms tagged 0 stayed where the potentials put them, and those tagged 2 moved as one body. The undoped stacks' and crystalline oxides' values were calculated beforehand in the DFT code, with the same PAW files. A threshold shift is the vacuum step of a blank, which is the same stack with a layer of HfO₂, less this stack's.", "check_against_measurements": "This method missed its check: for six elements, differences between mean shifts were 0.32 V off, where 0.25 was allowed and predicting no change gives 0.44. That supports a large change's direction, and not its size. The other quantities are unchecked. No measured shift was compared for In. Measured with Sr alone, in other stacks: the most negative of five caps of unknown dose (Kirsch et al., Applied Physics Letters, 2008), whose shifts were 0.25 to 0.6 V in size (Sivasubramani et al., VLSI Symposium 2007).", "limits": "There is no silicon channel, gate metal or fixed charge, and the layer was put at the interface by hand. The potentials have no explicit long-range electrostatics. PET-MAD's energies favour large dipoles more than r²SCAN's do, so it probably exaggerates differences between layers. The slab's free faces can set its gap. The melt's height is fixed by an assumed volume for each oxide, which the added thickness mostly repeats.", "note": "This is one small glass. Its step scatters from glass to glass by 0.6 to 1.2 V, depending on the layer, so only the mean of many is a prediction. A state's shares are as the DFT code divides it among the atoms, and another division would give other shares.", "zero_of_the_shifts": "The blank only adds HfO₂ to HfO₂, which should shift nothing, yet its vacuum step lies 0.26 ± 0.05 V from that of the stack with no layer, for an unknown cause. So the zero of these shifts is unsure by about that much, and those from the blank were mostly more negative than the measured ones.", "threshold_shift_of_all_cells_V": {"mean": -0.814, "standard_error": 0.07, "cells": 127, "mean_from_the_stack_with_no_layer": -0.549}, "r2SCAN": {"vacuum_step_hafnia_less_silica_eV": -2.259, "slab_gap_eV": 1.641, "highest_filled_state_shares": {"O": 0.94, "Si": 0.06, "Hf": 0.0, "In": 0.0, "Sr": 0.0}, "lowest_empty_state_shares": {"O": 0.55, "Si": 0.01, "Hf": 0.06, "In": 0.33, "Sr": 0.05}, "threshold_shift_V": 0.87, "largest_force_left_eV_per_angstrom": 0.092, "dopants": {"In": {"effective_coordination_number": 4.69, "oxygen_bond_angstrom": 2.131, "share_of_its_oxygens_on_Si": 0.13, "share_of_its_oxygens_on_Hf": 0.67}, "Sr": {"effective_coordination_number": 5.08, "oxygen_bond_angstrom": 2.499, "share_of_its_oxygens_on_Si": 0.26, "share_of_its_oxygens_on_Hf": 0.58}}, "Si_O_Si_bridges": 46, "oxygens_on_one_Si": 4, "O_O_bonds": 0}, "structure_from_the_learned_potentials": {"cell_angstrom": [10.5, 10.5, 29.0], "elements": "O O O Si O O Si Si O O O O O O Si O O Si Si O O O Si O O Si Si Si Si O O O Si Si O O O O O O O O O Si O Si O O O O O O Si Si Si O Si O Si O Si O O Si O Si Si O O O O O O O Hf O O O Hf O O O Hf O O O O Hf Hf Hf O Hf Hf Hf O Hf Hf O Hf O Hf Hf O O O Hf Hf O O O O O Hf O O O Hf O O O Hf Hf O Hf O Hf Hf O O O O O O O O O Hf O O O O O O O In Sr In Sr O O O Sr O In O O In O O Sr O O", "tags": "001010111011001110000110000011110101011110001100110011000111111100001100212122211211121222112121112111212212211112122212222121111112221122221212111111111111111111", "positions_angstrom": [[1.993, 1.491, 8.797], [4.124, 2.274, 7.4], [2.251, 8.863, 12.398], [9.264, 4.665, 5.876], [8.905, 9.243, 10.111], [5.684, 2.677, 5.369], [4.784, 0.011, 9.417], [3.629, 4.02, 11.092], [8.817, 3.248, 9.681], [8.797, 4.752, 7.431], [7.466, 9.058, 12.164], [0.729, 5.768, 9.69], [2.145, 7.383, 7.86], [10.11, 0.345, 8.553], [6.407, 5.48, 10.593], [10.17, 9.084, 12.394], [3.342, 3.748, 9.555], [0.971, 0.713, 7.79], [4.201, 2.12, 5.795], [4.209, 0.537, 5.432], [8.827, 8.846, 5.886], [3.326, 2.723, 12.011], [8.64, 10.444, 9.073], [0.707, 1.694, 6.507], [6.186, 9.282, 5.865], [2.077, 8.446, 6.628], [9.853, 7.606, 6.196], [4.667, 9.713, 6.253], [3.732, 1.888, 13.317], [4.895, 8.574, 12.21], [5.077, 2.574, 13.902], [6.758, 4.781, 9.155], [0.854, 7.152, 8.825], [8.684, 4.483, 12.391], [7.365, 2.613, 7.5], [5.088, 4.751, 11.243], [4.688, 10.034, 7.842], [4.867, 1.534, 9.755], [0.717, 6.76, 12.232], [0.95, 8.255, 10.072], [6.018, 9.588, 10.023], [10.065, 7.369, 7.822], [2.804, 2.816, 5.222], [7.881, 3.848, 8.417], [7.743, 1.074, 9.817], [8.48, 2.079, 10.819], [1.689, 9.894, 7.232], [1.978, 3.761, 7.498], [10.235, 4.44, 11.835], [6.199, 7.08, 10.51], [3.549, 8.567, 5.952], [7.71, 10.076, 7.889], [3.639, 9.57, 11.904], [0.902, 5.434, 11.283], [2.926, 2.761, 8.367], [8.186, 3.61, 5.203], [1.425, 3.113, 6.113], [3.514, 9.869, 10.336], [8.876, 9.723, 11.658], [9.202, 0.85, 11.731], [6.193, 8.544, 11.212], [8.018, 2.973, 12.104], [2.661, 1.846, 14.584], [0.906, 8.283, 11.696], [9.304, 6.249, 5.459], [7.235, 2.443, 5.877], [7.643, 9.903, 6.278], [7.726, 0.898, 5.587], [7.729, 5.456, 11.542], [2.424, 5.014, 11.598], [0.268, 4.088, 5.543], [0.856, 7.983, 5.644], [8.317, 4.824, 23.745], [6.882, 8.34, 19.86], [1.772, 3.072, 23.369], [7.993, 0.521, 15.091], [8.314, 1.325, 23.74], [0.301, 10.073, 21.983], [9.687, 8.322, 22.27], [4.163, 1.318, 20.125], [6.942, 4.662, 19.54], [0.299, 3.074, 21.981], [5.342, 8.283, 18.334], [9.413, 3.062, 18.178], [9.404, 8.347, 20.034], [3.024, 10.08, 21.785], [1.615, 8.274, 19.865], [1.773, 10.073, 23.371], [1.773, 6.571, 23.364], [7.024, 6.572, 23.372], [0.319, 1.231, 16.258], [2.837, 3.088, 19.653], [4.439, 8.324, 22.267], [2.692, 10.067, 19.753], [3.067, 8.324, 23.737], [8.039, 10.037, 19.587], [8.03, 6.626, 19.632], [6.602, 9.994, 18.021], [7.02, 3.072, 23.369], [1.412, 6.558, 18.007], [8.204, 3.081, 19.739], [0.187, 4.83, 18.333], [0.624, 1.323, 23.797], [6.647, 6.657, 18.028], [3.067, 4.822, 23.735], [9.687, 1.323, 22.269], [0.22, 1.324, 18.396], [5.876, 8.326, 23.797], [5.549, 3.071, 21.979], [4.149, 8.285, 20.092], [9.42, 1.258, 20.111], [1.642, 1.389, 19.91], [5.294, 1.138, 18.362], [3.026, 6.574, 21.781], [8.178, 8.351, 15.69], [5.552, 6.574, 21.982], [4.434, 1.322, 22.269], [0.626, 4.825, 23.795], [2.845, 4.407, 15.687], [8.275, 10.073, 21.786], [7.022, 10.073, 23.369], [9.685, 4.823, 22.27], [8.317, 8.323, 23.742], [5.402, 4.977, 18.276], [0.626, 8.32, 23.795], [2.767, 6.543, 19.655], [0.269, 8.298, 18.306], [4.349, 3.073, 18.182], [5.156, 1.221, 16.358], [9.38, 6.559, 18.122], [9.43, 4.863, 20.115], [8.274, 6.573, 21.786], [0.302, 6.572, 21.975], [5.875, 4.822, 23.794], [6.95, 1.517, 19.468], [1.656, 4.784, 19.814], [4.438, 4.822, 22.265], [5.873, 1.322, 23.795], [3.02, 3.068, 21.782], [3.066, 1.324, 23.745], [4.185, 4.839, 20.096], [8.271, 3.076, 21.785], [1.494, 3.018, 17.99], [5.553, 10.074, 21.976], [9.594, 9.91, 15.774], [7.344, 2.662, 14.592], [1.242, 3.057, 15.764], [1.651, 6.426, 15.454], [4.95, 8.596, 16.281], [4.098, 6.552, 18.104], [1.397, 10.107, 18.171], [8.118, 6.038, 15.955], [4.011, 10.058, 18.243], [4.428, 3.153, 15.831], [6.108, 4.292, 16.491], [8.559, 4.693, 13.957], [6.579, 9.687, 15.74], [3.882, 0.308, 12.941], [0.648, 8.552, 16.214], [2.888, 10.172, 15.991], [0.059, 4.76, 16.265], [9.376, 10.072, 18.046]]}, "structure_after_r2SCAN": {"cell_angstrom": [10.5, 10.5, 29.0], "elements": "O O O Si O O Si Si O O O O O O Si O O Si Si O O O Si O O Si Si Si Si O O O Si Si O O O O O O O O O Si O Si O O O O O O Si Si Si O Si O Si O Si O O Si O Si Si O O O O O O O Hf O O O Hf O O O Hf O O O O Hf Hf Hf O Hf Hf Hf O Hf Hf O Hf O Hf Hf O O O Hf Hf O O O O O Hf O O O Hf O O O Hf Hf O Hf O Hf Hf O O O O O O O O O Hf O O O O O O O In Sr In Sr O O O Sr O In O O In O O Sr O O", "tags": "001010111011001110000110000011110101011110001100110011000111111100001100212122211211121222112121112111212212211112122212222121111112221122221212111111111111111111", "positions_angstrom": [[1.993, 1.491, 8.797], [4.124, 2.274, 7.4], [2.29, 8.767, 12.394], [9.264, 4.665, 5.876], [8.896, 9.221, 10.132], [5.684, 2.677, 5.369], [4.755, -0.016, 9.415], [3.72, 4.032, 11.062], [8.873, 3.213, 9.611], [8.797, 4.752, 7.431], [7.482, 9.115, 12.192], [0.802, 5.752, 9.647], [2.145, 7.383, 7.86], [10.11, 0.345, 8.553], [6.501, 5.477, 10.604], [10.2, 9.046, 12.408], [3.375, 3.772, 9.537], [0.971, 0.713, 7.79], [4.201, 2.12, 5.795], [4.209, 0.537, 5.432], [8.827, 8.846, 5.886], [3.39, 2.768, 12.018], [8.646, 10.417, 9.075], [0.707, 1.694, 6.507], [6.186, 9.282, 5.865], [2.077, 8.446, 6.628], [9.853, 7.606, 6.196], [4.667, 9.713, 6.253], [4.064, 1.802, 13.102], [4.92, 8.448, 12.168], [5.488, 2.413, 13.531], [6.779, 4.769, 9.164], [0.854, 7.152, 8.825], [8.84, 4.396, 12.272], [7.365, 2.613, 7.5], [5.171, 4.767, 11.248], [4.688, 10.034, 7.842], [4.753, 1.479, 9.824], [0.733, 6.693, 12.207], [0.926, 8.24, 10.08], [6.014, 9.588, 10.039], [10.065, 7.369, 7.822], [2.804, 2.816, 5.222], [7.881, 3.848, 8.417], [7.734, 1.039, 9.831], [8.571, 2.043, 10.741], [1.689, 9.894, 7.232], [1.978, 3.761, 7.498], [10.378, 4.326, 11.688], [6.353, 7.077, 10.52], [3.549, 8.567, 5.952], [7.71, 10.076, 7.889], [3.67, 9.435, 11.798], [0.998, 5.394, 11.218], [2.926, 2.761, 8.367], [8.186, 3.61, 5.203], [1.425, 3.113, 6.113], [3.498, 9.683, 10.237], [8.921, 9.747, 11.673], [9.377, 0.843, 11.613], [6.248, 8.538, 11.201], [8.12, 2.922, 12.02], [3.18, 1.752, 14.52], [0.916, 8.231, 11.693], [9.304, 6.249, 5.459], [7.235, 2.443, 5.877], [7.643, 9.903, 6.278], [7.726, 0.898, 5.587], [7.858, 5.408, 11.502], [2.534, 5.063, 11.584], [0.268, 4.088, 5.543], [0.856, 7.983, 5.644], [8.814, 4.757, 23.333], [7.379, 8.281, 19.47], [2.27, 3.004, 22.957], [8.496, 0.331, 14.477], [8.812, 1.257, 23.328], [0.798, 10.005, 21.571], [10.185, 8.254, 21.858], [4.66, 1.249, 19.721], [7.44, 4.586, 19.133], [0.796, 3.006, 21.57], [5.843, 8.227, 17.926], [9.881, 2.997, 17.758], [9.902, 8.281, 19.63], [3.521, 10.012, 21.374], [2.11, 8.217, 19.451], [2.27, 10.005, 22.959], [2.271, 6.503, 22.952], [7.521, 6.504, 22.96], [0.704, 1.171, 15.861], [3.316, 3.008, 19.243], [4.937, 8.257, 21.855], [3.197, 10.013, 19.334], [3.565, 8.257, 23.325], [8.533, 9.973, 19.174], [8.522, 6.564, 19.239], [7.101, 9.921, 17.625], [7.517, 3.004, 22.957], [1.894, 6.496, 17.603], [8.698, 3.017, 19.331], [0.679, 4.78, 17.93], [1.122, 1.256, 23.385], [7.12, 6.59, 17.67], [3.565, 4.754, 23.323], [10.184, 1.255, 21.858], [0.69, 1.246, 17.982], [6.373, 8.258, 23.385], [6.046, 3.004, 21.567], [4.646, 8.245, 19.679], [9.918, 1.196, 19.704], [2.13, 1.32, 19.501], [5.812, 1.07, 17.943], [3.523, 6.506, 21.369], [8.673, 8.29, 15.428], [6.049, 6.506, 21.571], [4.932, 1.254, 21.857], [1.124, 4.758, 23.383], [3.26, 4.386, 15.247], [8.772, 10.005, 21.374], [7.52, 10.005, 22.957], [10.182, 4.755, 21.858], [8.815, 8.255, 23.331], [5.873, 4.922, 17.904], [1.124, 8.252, 23.384], [3.247, 6.486, 19.241], [0.757, 8.229, 17.893], [4.805, 2.999, 17.773], [5.884, 1.269, 15.973], [9.864, 6.492, 17.738], [9.935, 4.787, 19.712], [8.771, 6.505, 21.375], [0.799, 6.504, 21.563], [6.372, 4.755, 23.382], [7.451, 1.452, 19.062], [2.154, 4.718, 19.407], [4.936, 4.755, 21.853], [6.371, 1.254, 23.384], [3.518, 3.0, 21.37], [3.563, 1.256, 23.333], [4.678, 4.77, 19.696], [8.768, 3.008, 21.373], [1.965, 2.949, 17.584], [6.051, 10.006, 21.564], [10.091, 9.826, 15.318], [7.729, 2.501, 14.5], [1.663, 3.007, 15.395], [2.038, 6.346, 14.889], [5.455, 8.534, 15.878], [4.58, 6.501, 17.709], [1.888, 10.042, 17.759], [8.531, 5.996, 15.646], [4.497, 10.021, 17.798], [4.846, 3.139, 15.459], [6.529, 4.266, 16.123], [8.845, 4.566, 13.832], [7.072, 9.593, 15.266], [3.982, 0.219, 12.745], [1.149, 8.481, 15.802], [3.311, 9.986, 15.583], [0.508, 4.713, 15.878], [9.863, 10.006, 17.64]]}, "run_times": ["melt and quench of 2 cells with the learned potential PET-MAD, 64 runs (162 atoms): 3,182 to 5,678 s each on 4 vCPUs (AMD EPYC, Intel Xeon).", "r²SCAN relaxation, 128 runs (162 atoms): 132 to 921 s each on 16 vCPUs (AMD EPYC, Intel Xeon).", "HSE06 single point, 4 runs (162 atoms): 503 to 770 s each on 16 vCPUs (AMD EPYC)."]}